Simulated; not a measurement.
{"formula": "Gd2Ta2O7Cl2", "space_group": "C2/m", "property": "magnetic ground state among collinear orders", "method": {"name": "r²SCAN", "program": "dft", "known_error": "On compounds whose moments are Gd's in our tests, it told rightly whether a magnet has a net moment or is an antiferromagnet in 74 of 88, and gave a net moment to 14 of the 68 antiferromagnets. Its competing phases and elements may have used any of our builds. Put on one zero, their energies agreed within 0.13 meV per atom in nine of ten, but about one magnetic run in fifty ended in another state."}, "notes": ["The moments are spins alone, and a site's is that within a sphere whose radius is about 0.4 of its atom's shortest bond.", "The values with spin–orbit coupling rest on a further run, with no atom moved and the spins started along c. All the others leave it out.", "In a wide-gap oxide of Ti, V, Nb, Ta, Mo or W, the gap in r²SCAN is typically 0 to 15% below the measured edge of absorption, by our tests."], "caution": "Some of these results are doubtful; see the notes after them.", "structure": {"cell": {"a": 15.288, "b": 3.891, "c": 6.842, "beta": 113.97}, "sites": [["Gd", "4i", 0.3056, 0, 0.3374], ["Ta", "4i", 0.0349, 0, 0.3007], ["O", "2a", 0, 0, 0], ["O", "4i", 0.0822, 0, 0.6559], ["O", "4i", 0.1773, 0, 0.4357], ["O", "4i", 0.4516, 0, 0.6565], ["Cl", "4i", 0.3205, 0, 0.9345]], "relaxed_in": "r²SCAN", "starting_structure": "a calculated one from the Open Quantum Materials Database"}, "values": {"magnetic_order": "antiferromagnetic", "kind_of_order_is_decided_in_this_method": true, "net_moment_μB_per_formula_unit": 0.0, "site_moments_μB": {"Gd": [6.88, -6.88]}, "with_spin_orbit": {"sizes_of_spin_moments_μB": {"Gd": 6.85}}, "without_it_on_the_same_k_points": {"sizes_of_spin_moments_μB": {"Gd": 6.88}}, "list_of_orders": [{"order": "the ground state's order (spins opposed in half of the Gd–Gd pairs at 3.83 Å, all at 5.43 Å and none at 6.84 Å)", "energy_meV_per_magnetic_atom": -0.7}, {"order": "spins opposed in half of the Gd–Gd pairs at 3.83 Å, all at 5.43 Å and all at 6.84 Å", "energy_meV_per_magnetic_atom": -0.7}, {"order": "spins opposed in half of the Gd–Gd pairs at 3.83 Å, none at 5.43 Å and none at 6.84 Å", "energy_meV_per_magnetic_atom": -0.7}, {"order": "spins opposed in half of the Gd–Gd pairs at 3.83 Å, none at 5.43 Å and all at 6.84 Å", "energy_meV_per_magnetic_atom": -0.6}, {"order": "spins opposed in all of the Gd–Gd pairs at 3.83 Å, all at 5.43 Å and all at 6.84 Å", "energy_meV_per_magnetic_atom": -0.6}, {"order": "parallel spins", "energy_meV_per_magnetic_atom": 0}]}, "ground_state": {"method": "r²SCAN", "program": "dft", "energy_above_hull_meV_per_atom": 0}, "notes_on_the_results": {"notes": ["By their coarse meshes of k-points, the list's energies can be several meV off.", "The lowest orders that were compared lie within 1 meV per magnetic atom of each other, so in this method the crystal would order only below about 10 K, if at all, unless other pairs of spins couple more strongly.", "Spins are opposed in half of the Gd–Gd pairs at 3.83 Å and in all at 3.89 Å. The spins form (110) layers 1.5 to 2.3 Å apart, two up and two down.", "This is the lowest state found from 12 collinear starts. The list's distances and energies, per Gd, are from rougher runs with fewer k-points, on the structure relaxed from parallel spins. With the full k-points, and relaxed only where that promised a gain, this state lies 0.7 meV per Gd below parallel spins. Relaxing this order promised next to no gain, so its structure is the one to which the parallel start relaxed. The list leaves out further states, from −0.6 up."]}}